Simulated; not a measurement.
{"formula": "Sm3(BO3)S3", "space_group": "P-1", "property": "orbital make-up of the electronic states", "method": {"name": "r²SCAN, with Löwdin's projections of the states", "program": "our DFT code", "known_error": "In our tests on 61 crystals, our DFT code and VASP agreed within 0.05 eV on a centre and 1 point on a share nine times in ten, but another choice of orbitals often changes a share by 10 to 60% of itself, and typically moves a centre by 0.1 eV, or by 0.3 for an early metal's d and 0.7 for a metal's p."}, "notes": ["Our DFT code projects the states on free atoms' orbitals, made orthogonal by Löwdin's method, and our own script averages over energy, so counts and shares are approximate.", "A shell's centre is the mean energy of the middle 80% of its filled states, over all its element's atoms, and its marks are the means around their 10% and 90% points. Its count includes its share of the bonds, so a formally empty shell has one too.", "What a shell has below the lowest energy that is counted, as in the 2s bands of N, O and F, is left out, so its count can be short.", "Energies are from the valence-band top, and states are counted down to −12 eV. A shell may have gaps between its marks, so its centre is a mean and needn't be a level. Weight in a distant band can pull a mark far out, and the centre too.", "The shares of the highest filled and the lowest empty state are means over any states that are degenerate with them. Those within 0.3 eV can differ, since a flatter band nearby can outweigh that state.", "The rest of the states lies in shells that aren't named, such as most elements' outer s, or in no orbital, as between the atoms. Most metals' empty p shells aren't projected on, so their neighbours' counts and shares take in part of that weight.", "The d shell of Sm is wide enough to take in part of the neighbours' states, so its weight in the filled states can be too high.", "The remaining notes are on the crystal's structure and ground state.", "Sm is calculated as trivalent, with its 4f electrons held in the core, so their moment and levels are left out. Its PAW file is pslibrary's, regenerated with an added f projector that was set by agreement with VASP.", "Sm's empty 4f level may really lie below the conduction band, and narrow the gap.", "The gap in r²SCAN is typically 20 to 30% too narrow, by our tests."], "values": {"filled_shells": {"Sm 5d": {"electrons_per_atom": 1.6, "centre_eV": -3.5, "lower_mark_eV": -10.0, "upper_mark_eV": -1.1}, "B 2p": {"electrons_per_atom": 1.0, "centre_eV": -6.13, "lower_mark_eV": -6.7, "upper_mark_eV": -4.9}, "O 2p": {"electrons_per_atom": 4.9, "centre_eV": -4.43, "lower_mark_eV": -7.0, "upper_mark_eV": -2.5}, "S 3p": {"electrons_per_atom": 4.7, "centre_eV": -1.82, "lower_mark_eV": -3.3, "upper_mark_eV": -0.7}}, "shares_within_0.3_eV_of_the_valence_band_top_percent": {"S 3p": 88, "Sm 5d": 5, "O 2p": 3, "the rest": 4}, "shares_within_0.3_eV_of_the_conduction_band_bottom_percent": {"Sm 5d": 80, "S 3p": 8, "O 2p": 4, "the rest": 8}, "shares_of_the_highest_filled_state_percent": {"S 3p": 91, "O 2p": 4, "Sm 5d": 3, "the rest": 3}, "shares_of_the_lowest_empty_state_percent": {"Sm 5d": 81, "S 3p": 6, "O 2p": 5, "the rest": 8}}, "structure": {"cell": {"a": 4.03, "b": 7.663, "c": 11.272, "alpha": 91.27, "beta": 91.21, "gamma": 90.53}, "sites": [["Sm", "2i", 0.2258, 0.2408, 0.0051], ["Sm", "2i", 0.2302, 0.6302, 0.677], ["Sm", "2i", 0.2636, 0.1397, 0.6481], ["B", "2i", 0.3912, 0.5587, 0.1483], ["O", "2i", 0.2657, 0.6261, 0.0451], ["O", "2i", 0.2787, 0.4017, 0.1892], ["O", "2i", 0.324, 0.365, 0.8027], ["S", "2i", 0.2372, 0.6261, 0.4172], ["S", "2i", 0.2524, 0.9402, 0.8606], ["S", "2i", 0.2535, 0.1159, 0.3949]], "relaxed_in": "r²SCAN", "starting_structure": "a calculated one from the Materials Project"}, "ground_state": {"method": "r²SCAN", "program": "our DFT code", "energy_above_hull_meV_per_atom": 0, "magnetic_order_without_4f_moments": "none"}, "run_times": {"this_property": ["Our DFT code, r²SCAN single point with density of states (20 atoms, 72 k-points, 560-point k-mesh for the density of states): 72 s on 16 vCPUs (AMD EPYC)."]}}